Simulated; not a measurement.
{"formula": "PbSnTe2", "space_group": "R3m", "property": "shifts of the vibrations at Γ with pressure", "method": {"name": "harmonic modes at Γ, from force constants by displacements in r²SCAN+rVV10, in cells with 1% less and more volume, with the shape and atoms relaxed", "program": "The DFT code, with our own scripts for the modes and their slopes", "known_error": "In our tests on 14 insulators without moments, half of 62 measured slopes, all under 10 cm⁻¹ per GPa, were met within 0.4, and nine in ten within 1.1."}, "notes": ["A Grüneisen parameter is −d ln ν/d ln V, and a slope is that times the frequency over the bulk modulus, both at zero pressure and 0 K.", "Under 50 cm⁻¹ neither a Grüneisen parameter nor a slope counts as a value, since a small error in the forces can change them much.", "In our tests, two codes' Grüneisen parameters differed by up to 0.15 for lines above 170 cm⁻¹, and mostly by up to 0.4 for those from 90 to 150, and none under 90 was compared. For a line near 90 cm⁻¹ that pressure softens fast, they were −5.9 and −4.4.", "Polar modes are taken at their transverse frequencies.", "The vibrations are calculated without spin–orbit coupling, which can shift them with such heavy atoms.", "The remaining notes are on the crystal's structure and ground state.", "Without spin–orbit coupling, the gap in r²SCAN+rVV10 of a compound of Pb, Bi or Po can be far wider than the real one, as it is in PbTe and Bi₂Te₃.", "With spin–orbit coupling a gap in r²SCAN+rVV10 is usually too narrow, so it needn't be nearer the real one than the gap without."], "caution": "The crystal's structure or ground state is in some doubt; see the notes after the results.", "values": {"highest_mode_slope_cm-1_per_GPa": 0.3, "highest_mode_gruneisen_parameter": 0.1, "least_gruneisen_parameter_of_modes_from_50_cm-1": 0.0, "modes": [{"frequency_cm-1": 46, "symmetry": "E", "allowed_in": "Raman and infrared", "gruneisen_parameter": null, "slope_cm-1_per_GPa": null, "kinetic_energy_and_motion": "Sn 37%, Pb 34%, Te 29%"}, {"frequency_cm-1": 72, "symmetry": "A1", "allowed_in": "Raman and infrared", "gruneisen_parameter": 0.9, "slope_cm-1_per_GPa": 2.2, "kinetic_energy_and_motion": "Te 49%, Pb 46%; stretches Pb–Te"}, {"frequency_cm-1": 91, "symmetry": "E", "allowed_in": "Raman and infrared", "gruneisen_parameter": 0.2, "slope_cm-1_per_GPa": 0.6, "kinetic_energy_and_motion": "Te 56%, Sn 22%, Pb 22%; stretches Sn–Te and Pb–Te"}, {"frequency_cm-1": 105, "symmetry": "A1", "allowed_in": "Raman and infrared", "gruneisen_parameter": 0.0, "slope_cm-1_per_GPa": 0.1, "kinetic_energy_and_motion": "Te 67%, Sn 28%; stretches Sn–Te"}, {"frequency_cm-1": 105, "symmetry": "E", "allowed_in": "Raman and infrared", "gruneisen_parameter": 0.0, "slope_cm-1_per_GPa": -0.1, "kinetic_energy_and_motion": "Te 71%, Sn 20%"}, {"frequency_cm-1": 138, "symmetry": "A1", "allowed_in": "Raman and infrared", "gruneisen_parameter": 0.1, "slope_cm-1_per_GPa": 0.3, "kinetic_energy_and_motion": "Sn 47%, Te 41%"}], "bulk_modulus_GPa": 28, "percent_change_of_axes_for_1_percent_of_volume": {"a": 0.25, "c": 0.51}}, "structure": {"cell": {"a": 4.42, "c": 24.235}, "sites": [["Pb", "3a", 0, 0, 0], ["Sn", "3a", 0, 0, 0.172], ["Te", "3a", 0, 0, 0.5937], ["Te", "3a", 0, 0, 0.7713]], "relaxed_in": "r²SCAN+rVV10", "starting_structure": "a calculated one from the Alexandria database"}, "ground_state": {"method": "r²SCAN+rVV10", "program": "dft", "energy_above_hull_meV_per_atom": 58, "magnetic_order": "none"}, "notes_on_the_results": {"notes": ["A separate calculation of its harmonic spectrum, by frozen waves, found no imaginary mode at its own wavevectors.", "The remaining notes are on the crystal's structure and ground state.", "Another structure of this formula, one from the Materials Project in space group R-3m, lies 53 meV per atom below the crystal."]}, "run_times": {"this_property": ["r²SCAN+rVV10 relaxation in a fixed cell, 7 runs (4 atoms, 338 k-points): from 7 s (1 step) to 20 s (5 steps) on 4 vCPUs (AMD EPYC), summing to 90 s.", "r²SCAN+rVV10 finite-difference Γ-point phonons with their ground state, 4 runs (4 atoms): from 15 s (196 k-points) to 46 s (722 k-points) on 16 vCPUs (AMD EPYC), summing to 2.2 min.", "Together these used 41 vCPU-minutes."]}}